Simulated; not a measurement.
{"formula": "Rb3AsSe4", "space_group": "Pnma", "property": "refractive index and optical absorption", "method": {"name": "r²SCAN+rVV10 by independent particles, moved to HSE06's gap, without excitons, local fields, phonons or spin–orbit coupling", "program": "dft", "known_error": "In our tests on 54 crystals with direct gaps over 1.2 eV, it missed the refractive index measured below the gap by 3% on average, while Abbe numbers were about a quarter too high, and absorption near the edge was often only half the measured."}, "notes": ["Local fields, which are strong in a molecule or a molecular ion, would lower the index most along its bonds, and can halve the birefringence.", "The onsets share the error of HSE06's gap. In our tests on 150 semiconductors to which it gave 1 to 4 eV, HSE06 missed the measured gap by 0.3 eV on average, and was up to about 1 eV too narrow in ionic ones.", "The remaining notes are on the crystal's structure and ground state.", "The gap in r²SCAN+rVV10 is typically 20 to 30% too narrow, by our tests."], "values": {"refractive_index_at_long_wavelengths": 2.13, "electronic_permittivity": 4.55, "refractive_index_at_589_nm": 2.33, "refractive_index_at_589_nm_by_polarisation": {"along a": 2.39, "along b": 2.37, "along c": 2.22}, "birefringence_at_long_wavelengths": 0.076, "birefringence_at_589_nm": 0.164, "abbe_number": null, "onset_of_direct_absorption_at_1_per_μm_eV": 2.54, "onset_above_band_gap_eV": 0.23, "onset_of_direct_absorption_at_10_per_μm_eV": 2.7, "direct_absorption_at_589_nm_per_μm": 0, "efficiency_of_an_ideal_solar_cell_0.5_μm_thick_by_direct_absorption_percent": 10.7}, "structure": {"cell": {"a": 9.631, "b": 11.319, "c": 9.927}, "sites": [["Rb", "4c", 0.1479, 0.25, 0.0902], ["Rb", "8d", 0.0505, 0.5423, 0.305], ["As", "4c", 0.2265, 0.25, 0.5254], ["Se", "4c", 0.0098, 0.25, 0.4185], ["Se", "4c", 0.1948, 0.25, 0.7568], ["Se", "8d", 0.1537, 0.5793, 0.9664]], "relaxed_in": "r²SCAN+rVV10", "starting_structure": "a calculated one from the Materials Project"}, "ground_state": {"method": "r²SCAN+rVV10", "program": "dft", "energy_above_hull_meV_per_atom": 0, "magnetic_order": "none"}, "notes_on_the_results": {"notes": ["Every transition is moved up by 0.65 eV, which makes the least direct gap 2.31 eV, as in HSE06. That is also its band gap.", "The transition across r²SCAN+rVV10's least direct gap, at Γ, is forbidden or nearly so: its Kane energy 2|p|²/m is under 0.01 eV. The first transition at that point whose mean Kane energy is 1 eV or more lies 0.33 eV higher.", "Some polarisation reaches 1 per μm at 2.51 eV, and at 2.65 eV all of them do, a spread of 0.13 eV. By axis, it is first reached at 2.61 eV along a, 2.51 eV along b and 2.65 eV along c.", "Up to 9 eV, the mean ε₂, smoothed by 0.1 eV, has peaks of 3.5 at 3.1 eV, 5.1 at 5.4 eV, 6.7 at 6.3 eV and 6.1 at 8.4 eV.", "The mean index rises by 0.3709 from 656 to 486 nm, for an Abbe number of 3.6, which doesn't count, since the crystal absorbs at or near those wavelengths.", "Sunlight (AM1.5G) offers 8.9 mA/cm² above the band gap of 2.31 eV, of which a film 500 nm thick on a mirror, with no reflection at its front, absorbs 5.8. With only the radiative loss of a perfect absorber with that gap, a film's efficiency would be 10.7%."]}, "run_times": {"this_property": ["HSE06 single point with band energies (32 atoms, 4 k-points, bands at 4 k-points): 36 s on 32 vCPUs (AMD EPYC).", "r²SCAN+rVV10 single point with independent-particle optics (32 atoms, 3×3×3 k-mesh, 397 bands, k·p interpolation between the k-points): 71 s on 16 vCPUs (AMD EPYC).", "r²SCAN+rVV10 single point with independent-particle optics (32 atoms, 3×3×3 k-mesh, 1 k-point for the optics, 63 empty bands): 40 s on 16 vCPUs (AMD EPYC).", "Together these used 49 vCPU-minutes."]}}